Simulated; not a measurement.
{"material": "amorphous Hf₇₀Ta₁₆Si₁₄ oxide", "family": "amorphous high-κ oxides", "design": {"base": "Hf", "second": "Si", "second_percent": 14, "third": "Ta", "third_percent": 16, "fourth": null, "fourth_percent": 0, "nitrogen": 0}, "nominal_atomic_percent": {"Hf": 22.73, "O": 67.53, "Si": 4.55, "Ta": 5.19}, "method": "One cell of this glass, which learned potentials quenched from the melt and DFT then relaxed. One cell's values scatter about the glass's. Springs kept the hot anions from pairing. So fast a quench leaves more disorder than a real glass has, and the composition may really crystallise or unmix. VASP then calculated the cells in r²SCAN+rVV10 at one k-point, without spin. A learned potential proposes how the ions follow a strain or a field, and directions in which it slides are pinned. That can leave one cell's modulus a fifth too high. The moduli are Voigt's averages, an upper bound. Neighbours are counted within 1.32 times the cation's usual distance to its three nearest anions, and their means are over the cations. The mean bond length averages each kind of bond's median. The formation energy is from the elements' crystals and molecules, with no correction. The electrons' responses are plain r²SCAN's. The spectrum is of independent electrons on a finer mesh, with the empty bands raised by HSE06's shift. Tauc's line is fitted where α is 30,000 to 200,000 per cm, and no gap is given where it ends well below the cells' lowest transitions. The index is at 633 nm, from ε∞ in a finite field, with that spectrum's dispersion.", "check_against_measurements": {"summary": "Against measurements on dense films and bulk glasses of oxides and oxynitrides, this method's mean error, and its root-mean-square error in a change, were: density 1% low and 5% (45 cases); Young's modulus 18% low and 21% (29 cases); index 1% high and 3% (34 cases); dielectric constant κ 3% low and 37% (76 cases); Tauc gap 13% low and 23% (31 cases, and 1 with no value). Over amorphous materials of all sorts, they were 1% high and 2% for 50 bond lengths, and 1% high and 13% for 53 coordination numbers. No formation energy or thermal conductivity was compared.", "properties": {"density": {"bar": "met", "least_change_taken_as_resolved": "12%"}, "Young's modulus": {"bar": "missed, with an error in a change of 21% (23% among films), against a bar of 11% and 64% for predicting no change", "least_change_taken_as_resolved": "26%"}, "refractive index": {"bar": "missed, with an error in a change of 4.1% among films, against a bar of 3.5% and 19% for predicting no change", "least_change_taken_as_resolved": "7%"}, "dielectric constant κ": {"bar": "missed, with an error in a change of 37% (45% among films), against a bar of 15% and 90% for predicting no change", "least_change_taken_as_resolved": "57%"}, "Tauc gap": {"bar": "missed, with an error in a change of 23%, against a bar of 9% and 39% for predicting no change", "least_change_taken_as_resolved": "26%"}, "mean bond length": {"bar": "missed, with an error in a change of 2.7% among films, against a bar of 2% and 22% for predicting no change", "least_change_taken_as_resolved": "4%"}, "mean coordination number": {"bar": "missed, with an error in a change of 13% (15% among films), against a bar of 10% and 69% for predicting no change", "least_change_taken_as_resolved": "17%"}}}, "atoms_in_the_cell": {"Hf": 22, "O": 67, "Si": 4, "Ta": 6}, "density_g_per_cm3": 8.639, "youngs_modulus_gpa": 153.945, "mean_coordination": 6.219, "mean_bond_length_angstrom": 2.047, "formation_energy_ev_per_atom": -3.501, "bulk_modulus_gpa": 122.603, "shear_modulus_gpa": 59.635, "failures": [], "structure_from_the_learned_potential": {"cubic_cell_side_angstrom": 10.646, "positions_angstrom": {"Hf": [[8.086, 1.582, 3.052], [0.28, 1.08, 8.003], [1.466, 6.84, 5.849], [10.263, 7.308, 3.235], [8.098, 4.955, 8.208], [5.962, 10.59, 5.645], [0.719, 1.742, 2.866], [4.734, 7.63, 4.795], [8.939, 2.592, 5.926], [3.816, 5.258, 9.746], [1.239, 4.268, 8.026], [0.016, 6.644, 9.661], [5.175, 0.202, 2.415], [6.112, 3.437, 0.564], [4.768, 4.899, 6.621], [10.279, 3.317, 0.136], [7.415, 5.166, 4.391], [5.751, 10.604, 9.522], [9.381, 9.906, 5.349], [3.931, 1.819, 7.527], [2.647, 1.809, 0.311], [4.297, 3.031, 3.842]], "O": [[5.074, 9.49, 4.036], [4.97, 8.703, 6.564], [1.177, 0.435, 1.292], [6.924, 4.825, 2.086], [5.713, 0.852, 7.491], [6.257, 9.939, 0.74], [8.53, 6.379, 9.823], [7.194, 10.387, 2.9], [2.255, 3.306, 3.806], [8.104, 4.031, 10.64], [3.533, 6.202, 5.611], [9.865, 0.627, 3.864], [3.76, 1.708, 2.066], [7.656, 0.006, 8.878], [7.612, 9.016, 6.078], [4.061, 3.056, 5.931], [9.483, 1.736, 9.579], [2.08, 1.214, 7.105], [1.401, 8.037, 0.15], [7.962, 2.751, 7.791], [9.155, 10.186, 0.852], [1.283, 2.643, 9.425], [10.473, 7.923, 5.173], [1.817, 5.391, 9.794], [3.669, 9.732, 1.492], [0.543, 10.011, 6.477], [4.488, 4.521, 2.388], [9.554, 2.3, 1.826], [0.909, 6.502, 7.727], [10.534, 3.179, 4.413], [10.09, 4.626, 8.952], [3.761, 6.778, 0.592], [3.946, 0.351, 6.002], [8.823, 8.749, 3.462], [1.295, 3.024, 1.31], [4.208, 6.598, 8.157], [6.978, 7.359, 1.305], [4.447, 9.124, 9.123], [6.556, 7.886, 8.316], [10.087, 8.593, 9.349], [8.872, 5.861, 3.1], [1.159, 10.617, 9.462], [5.601, 4.383, 4.771], [6.415, 2.002, 1.919], [1.291, 8.327, 2.714], [7.926, 3.202, 4.14], [7.731, 0.877, 5.142], [3.952, 1.093, 9.508], [0.001, 2.887, 7.092], [4.083, 3.421, 10.61], [3.811, 7.234, 2.945], [10.244, 5.306, 0.818], [1.516, 4.675, 6.04], [9.322, 0.727, 6.86], [2.607, 8.517, 5.349], [0.922, 5.774, 4.013], [9.474, 7.679, 1.278], [3.387, 4.008, 8.061], [8.637, 6.752, 7.303], [8.4, 4.577, 6.143], [6.118, 6.723, 3.578], [1.891, 0.509, 4.046], [6.618, 1.986, 9.874], [5.695, 5.441, 0.066], [6.121, 4.686, 8.082], [5.363, 1.354, 4.171], [6.383, 6.595, 5.985]], "Si": [[4.946, 8.045, 8.077], [1.12, 4.213, 4.533], [7.364, 7.612, 6.922], [7.959, 1.592, 8.962]], "Ta": [[0.209, 9.623, 0.039], [5.252, 6.144, 1.902], [2.221, 10.357, 5.631], [8.347, 5.818, 1.013], [7.921, 9.048, 1.704], [2.762, 8.16, 1.589]]}}, "structure_relaxed_by_dft": {"cubic_cell_side_angstrom": 10.6, "positions_angstrom": {"Hf": [[8.052, 1.574, 3.026], [0.299, 1.023, 8.018], [1.464, 6.84, 5.819], [10.218, 7.315, 3.203], [8.047, 4.904, 8.212], [5.955, 10.535, 5.603], [0.725, 1.776, 2.884], [4.703, 7.597, 4.767], [8.917, 2.567, 5.912], [3.792, 5.197, 9.7], [1.234, 4.228, 7.979], [0.029, 6.657, 9.568], [5.121, 0.206, 2.401], [6.053, 3.401, 0.539], [4.74, 4.869, 6.574], [10.257, 3.321, 0.128], [7.389, 5.129, 4.37], [5.732, 10.516, 9.465], [9.347, 9.869, 5.346], [3.957, 1.817, 7.5], [2.567, 1.651, 0.269], [4.267, 3.01, 3.8]], "O": [[5.024, 9.443, 3.997], [4.947, 8.656, 6.533], [1.122, 0.386, 1.391], [6.901, 4.786, 2.06], [5.747, 0.846, 7.451], [6.223, 9.887, 0.749], [8.504, 6.397, 9.776], [7.125, 10.352, 2.92], [2.231, 3.343, 3.759], [8.058, 4.038, 10.545], [3.504, 6.156, 5.546], [9.832, 0.651, 3.882], [3.706, 1.688, 2.054], [7.647, 10.548, 8.866], [7.577, 8.966, 6.053], [4.011, 3.033, 5.877], [9.469, 1.703, 9.563], [2.108, 1.175, 7.136], [1.383, 7.965, 0.117], [7.96, 2.735, 7.791], [9.08, 10.215, 0.882], [1.286, 2.62, 9.375], [10.434, 7.932, 5.141], [1.789, 5.355, 9.736], [3.631, 9.737, 1.378], [0.553, 9.972, 6.501], [4.468, 4.483, 2.34], [9.513, 2.338, 1.821], [0.915, 6.52, 7.69], [10.473, 3.202, 4.397], [10.046, 4.608, 8.902], [3.749, 6.742, 0.556], [3.961, 0.34, 6.012], [8.761, 8.734, 3.458], [1.315, 2.964, 1.273], [4.181, 6.534, 8.091], [6.958, 7.317, 1.299], [4.381, 9.053, 9.095], [6.518, 7.854, 8.3], [10.077, 8.668, 9.279], [8.824, 5.869, 3.071], [1.249, 0.044, 9.582], [5.578, 4.347, 4.733], [6.355, 2.004, 1.925], [1.278, 8.337, 2.654], [7.906, 3.189, 4.115], [7.716, 0.88, 5.123], [3.979, 1.069, 9.46], [0.037, 2.814, 7.061], [4.059, 3.368, 10.532], [3.797, 7.231, 2.899], [10.211, 5.304, 0.82], [1.461, 4.69, 6.008], [9.261, 0.703, 6.884], [2.606, 8.488, 5.322], [0.917, 5.796, 3.964], [9.467, 7.73, 1.251], [3.354, 3.982, 7.999], [8.614, 6.708, 7.291], [8.352, 4.543, 6.137], [6.091, 6.676, 3.564], [1.918, 0.579, 4.071], [6.62, 1.932, 9.852], [5.675, 5.41, 0.043], [6.059, 4.607, 8.065], [5.338, 1.346, 4.158], [6.345, 6.55, 5.975]], "Si": [[4.904, 7.988, 8.042], [1.1, 4.242, 4.494], [7.338, 7.567, 6.908], [7.951, 1.539, 8.927]], "Ta": [[0.182, 9.581, 0.133], [5.231, 6.115, 1.88], [2.228, 10.334, 5.641], [8.313, 5.785, 0.993], [7.863, 9.03, 1.708], [2.758, 8.137, 1.528]]}}, "run_times": ["melt and quench on the learned potential PET-MAD-S 1.6 (with VASP's single points, to correct its pressure), 6 runs (98 to 102 atoms): 5,696 to 6,839 s each on 4 vCPUs (AMD EPYC).", "r²SCAN+rVV10 relaxation in VASP, 6 runs (98 to 102 atoms): 456 to 976 s each on 16 vCPUs (AMD EPYC).", "r²SCAN response to a field in VASP, 4 runs (98 to 102 atoms): 1,357 to 2,882 s each on 16 vCPUs (AMD EPYC, Intel Xeon).", "r²SCAN+rVV10 force constants in VASP, 4 runs (98 to 102 atoms): 730 to 1,311 s each on 16 vCPUs (AMD EPYC).", "r²SCAN+rVV10 elastic constants in VASP, 6 runs (98 to 102 atoms): 791 to 1,374 s each on 16 vCPUs (AMD EPYC, Intel Xeon).", "HSE06 levels in VASP, 4 runs (98 to 102 atoms): 149 to 263 s each on 16 vCPUs (AMD EPYC, Intel Xeon).", "r²SCAN optical spectrum in VASP, 4 runs (98 to 102 atoms): 424 to 789 s each on 16 vCPUs (AMD EPYC, Intel Xeon)."]}